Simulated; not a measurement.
{"formula": "LaCu3Rh4O12", "space_group": "Im-3", "property": "elastic stiffness", "method": {"name": "r²SCAN, from the stresses under small strains with the atoms relaxed, at 0 K", "program": "dft", "known_error": "In our tests of r²SCAN on semiconductors and insulators without moments, the bulk modulus was typically 6% from the measured one (167 crystals), and the shear modulus 4%, mostly too high (57)."}, "notes": ["The remaining notes are on the crystal's structure and ground state.", "r²SCAN puts Cu's and Ag's filled d levels too high, so such a compound's gap is typically 0.8 to 1.5 eV too narrow, and can close."], "caution": "Some of these results are doubtful; see the notes after them.", "values": {"bulk_modulus_GPa": null, "shear_modulus_GPa": null, "young_modulus_GPa": null, "poisson_ratio": null, "elastically_stable": null, "elastic_constants_GPa": null, "density_g_per_cm3": 7.5}, "structure": {"cell": {"a": 7.447}, "sites": [["La", "2a", 0, 0, 0], ["Cu", "6b", 0, 0.5, 0.5], ["Rh", "8c", 0.25, 0.25, 0.25], ["O", "24g", 0, 0.1667, 0.3114]], "relaxed_in": "r²SCAN", "starting_structure": "a calculated one from the Alexandria database"}, "ground_state": {"method": "r²SCAN", "program": "dft", "energy_above_hull_meV_per_atom": 0, "magnetic_order": "none"}, "notes_on_the_results": {"notes": ["A strain moves atoms by up to 0.26 Å, and the stresses aren't linear in the strain, so they give no reliable elastic constants. With strains of half the size, the fit gives a shear modulus of 81.8 GPa, against 70.2. An equal strain along every axis, which keeps the symmetry, gives a bulk modulus of 232 GPa, and the fitted constants give 217 for that strain.", "A linear fit to the stresses all the same gives, in GPa, C₁₁ = 360, C₁₂ = 145, C₄₄ = 52.6 (atoms relaxed under strains of about 2%). Hill's mean of those gives a bulk modulus of 217 GPa and a shear modulus of 70.2 GPa. These numbers may be far off, and don't count as results."]}, "run_times": {"this_property": ["r²SCAN relaxation in a fixed cell for the elastic constants, 7 runs (20 atoms, 11×11×11 k-mesh): from 27 s (2 steps) to 11 min (11 steps) on 16 vCPUs (AMD EPYC), summing to 29 min.", "r²SCAN single point for the elastic constants (20 atoms, 11×11×11 k-mesh): 14 s on 16 vCPUs (AMD EPYC).", "Together these used 7.9 vCPU-hours."]}}